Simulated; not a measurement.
{"formula": "La5Fe2", "space_group": "C2/c", "property": "magnetic moments under pressure", "method": {"name": "r²SCAN, from cells of slightly less and more volume with the shape and atoms relaxed, at 0 K", "program": "dft", "known_error": "In our tests of r²SCAN on three strongly magnetic metals, the net moment's fall with pressure was within 12% of the measured one in two of them, but three times too small in YFe₂, and in 29 crystals whose d ln m/d ln V was 1 or more, another meta-GGA found no magnetic order in half, and typically differed by a factor of two in the rest."}, "notes": ["The remaining notes are on the crystal's structure and ground state.", "r²SCAN puts the magnetic metals Cr, Fe and Co too low in energy beside many of their compounds, so one that has been made can seem unstable, most of all where that element is among its competing phases.", "r²SCAN can give a metal moments that are too large, or that the real one lacks, and can choose the wrong order."], "values": {"log_moment_slope_with_log_volume": 2.18, "hydrostatic_bulk_modulus_GPa": 29.5}, "structure": {"cell": {"a": 16.714, "b": 6.911, "c": 7.195, "beta": 94.39}, "sites": [["La", "4e", 0, 0.0842, 0.25], ["La", "8f", 0.092, 0.3721, 0.8913], ["La", "8f", 0.2171, 0.068, 0.3323], ["Fe", "8f", 0.1082, 0.2275, 0.5736]], "relaxed_in": "r²SCAN", "starting_structure": "a guess, made by putting other elements into another crystal's structure, and relaxing or resizing it with learned potentials"}, "ground_state": {"method": "r²SCAN", "program": "dft", "energy_above_hull_meV_per_atom": 183, "magnetic_order": "antiferromagnetic"}, "notes_on_the_results": {"notes": ["With 2% less and more volume (steps of 0.02 in ln V), and the shape and atoms relaxed, in the same magnetic order, the pressure changes by +0.60 and −0.57 GPa, which is a bulk modulus of 29.5 GPa. Each 1% of volume changes a by 0.28%, b by 0.35% and c by 0.38%, and the angles too.", "The integral of the spin density's size, which is 1.02 μB per atom, changes by −4.50% when squeezed and by +4.23% when stretched, so d ln m/d ln V is 2.18."]}, "run_times": {"this_property": ["r²SCAN relaxation in a fixed cell, 9 runs (14 atoms, 216 k-points, spin-polarised): from 2.9 min (3 steps) to 26 min (4 steps) on 16 vCPUs, summing to 90 min."]}}